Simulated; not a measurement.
{"title": "On CaF₂(111), Hhfac hands one hfac to one Ca atom, and leaves with one of the surface's halogen atoms", "sort": "barrier of a ligand exchange", "process": "A model of a step in thermal atomic layer etching. Materials and reagents are varied systematically, so this pair needn't be a known or workable etch.", "equation": "F* + Hhfac → hfac* + HF", "notation": "A star marks what is bound to the surface. Each gas is the one written molecule, though some would condense or form dimers, as those of Al and Ga do strongly. hfac is hexafluoroacetylacetonate.", "surface": "CaF₂(111). The reacting atom is one of the top Ca atoms, chosen for its low coordination. It starts with 7 F as neighbours, of which no F is terminal. Only paths that hand the ligand to that atom were searched.", "series": [{"series": "On fluorides and fluorinated surfaces, Hhfac hands one hfac to a metal atom, and leaves with one of the surface's halogen atoms", "what_changes": "the surface", "here": "CaF₂(111)"}, {"series": "On the (111) face of a fluorite difluoride, Hhfac hands one hfac to a metal atom, and leaves with one of the surface's halogen atoms", "what_changes": "the compound", "here": "CaF₂"}, {"series": "On CaF₂(111), HL hands one L to one Ca atom, and leaves with one of the surface's halogen atoms", "what_changes": "the ligand L", "here": "hfac"}], "method": {"slab": "The slab was cut from the crystal, at r²SCAN+rVV10's lattice, as a stoichiometric and nonpolar one whose ending the learned potential PET-MAD chose. Both its sides were relaxed in r²SCAN+rVV10 before its lowest atoms were held. For this record DFT relaxed all but the 24 held atoms of the slab's 108 (Ca₃₆F₇₂), in a periodic cell of 13.27 by 13.27 Å at 60° (1.52 nm²) that is 25 Å high.", "dft": "Plane-wave PAW DFT, with a cutoff of 570 eV (around which the plane waves fade out), the Γ point alone, Gaussian smearing of 0.02 eV and a dipole correction. Each gas is one molecule in a box, at the same cutoff. Structures were converged on r²SCAN+rVV10's own forces, to 0.03 eV/Å unless a doubt says otherwise, by our optimiser, in which a learned potential only chooses the next point. Each energy is then a single point with a search for lower electronic states, magnetic ones included. The values in HSE06-D3(BJ), rev-vdW-DF2, RPBE and ωB97M-V are such single points on r²SCAN+rVV10's structures, and not those methods' own minima or saddles. RPBE has no dispersion term, so can put a state that dispersion binds, as it does a large adsorbed molecule, far too high.", "search": "Paths were searched with the potential PET-MAD (PET-MAD-S 1.6, learned from r²SCAN without spin), with D3(BJ) added. From 32 choices of reacting atoms it relaxed 242 poses with the bonds half made, tried to climb from 53 of them to saddles, and drove the bonds from 20 other starts, and found 11 paths, repeats included. The choices were of these sorts: H goes to a bridging F of the same Ca atom; H goes to a bridging F that isn't bonded to that Ca atom. 3 of the lowest paths were then tried in DFT. The record gives one that runs downhill from the gas if there is one, and otherwise the lowest, preferring those without side reactions. A lower path, or another reaction altogether, may exist. Any barrier between the gas and the path's start wasn't searched for in DFT. Where a path's products lie above its saddle, it was ranked mostly by their energy in the potential. The potential also searched for deeper bound states, from about 30 starts in which the ligand had already passed. In r²SCAN+rVV10, none had a rise to the products over 0.1 eV above the path's largest.", "zero_point_terms": "They are harmonic, from the vibrations of 20 atoms at and around the reacting bonds, with all the others held.", "warnings": "The optimiser's points go through the program's interface for dynamics, which can warn of a trajectory's energy whenever the search jumps to an unrelated structure. A real change of electronic state at a given structure shows against its single point, and is then listed as a doubt."}, "known_errors": ["This sort missed our check against the temperatures at which chlorosilanes begin to exchange Cl for F on fluoride powders, which tests only an order. Over 14 cases, the path's highest point over the free reagent in r²SCAN+rVV10 put 16 of 22 like pairs (73%) in the measured order, where the mark was 75% and chance gives 50%. No other reagent or sort of surface was tested. Si(CH₃)₄, which doesn't react, lay above SiCl₄ on 5 of the 5 fluorides that have both values, where the mark was 5 of 6. No single step's measured barrier was found.", "A search with twice the effort and another seed led DFT to a highest saddle or a product over 0.1 eV lower in 8 of 28 repeated cases (by up to 1.19 eV), and to another sort of outcome in 3. On bare oxides alone, it found a lower one in 4 of 7. A finer k-mesh changed 14 cases' energies by 0.003 eV on average (0.4% of their mean size), and by at most 0.01.", "Molecules and crystals passed our check of the changes between like cases, against measured or tabulated enthalpies, which include the vibrations that these energies lack. r²SCAN+rVV10's mean errors, with their shares of the enthalpies' mean size, were 0.17 eV (5%) for 19 sublimations of halides, 0.10 eV (9%) for 13 gaseous dimers and adducts, 0.31 eV (33%) for 9 gas reactions that each exchange two to four F for Cl (half of it from InF₃ alone) and 0.33 eV (35%) for 4 reactions that form gaseous acetylacetonates. In the first two groups its values mostly lie above the enthalpies. On r²SCAN+rVV10's structures the four shares were 4, 8, 50 and 52% in HSE06-D3(BJ); 11, 10, 39 and 46% in rev-vdW-DF2; 43, 42, 41 and 53% in RPBE; 4, 5, 35 and 24% in ωB97M-V.", "Energies are electronic ones, extrapolated to no smearing, with no zero-point, thermal or entropy terms and no spin–orbit coupling. They hold for this slab and coverage, and the slab's size wasn't varied for this case."], "doubts": ["Some of these results are doubtful; see the notes after them."], "reacting_bonds": {"site_and_mechanism": "H goes to a bridging F that isn't bonded to that Ca atom", "bonds_to_form": ["O110–Ca16", "H109–F89"], "bonds_to_break": ["H109–O122"], "bonds_free_to_break_or_stay": ["F89–Ca22", "F89–Ca23", "F89–Ca24"]}, "outcome": "No saddle was found on this path. The atoms were dragged into the product's bonding, and fell out of it when they were let go. So as far as it was followed, the step needs only the rise to the products apart. The rest of the way to the gas wasn't calculated.", "values": [{"quantity": "rise with no saddle", "definition": "The energy of the products apart less that of the adsorbed complex. r²SCAN+rVV10 found no saddle on the way. The other methods didn't test for one.", "eV": {"r²SCAN+rVV10": 1.05, "HSE06-D3(BJ)": 0.91, "rev-vdW-DF2": 0.95, "RPBE": 0.56, "ωB97M-V": 1.02}, "agreement": "The slab's 4 methods with dispersion span 0.14 eV, or 13% of r²SCAN+rVV10's value.", "zero_point_term_to_add_eV": {"r²SCAN+rVV10": -0.12}}, {"quantity": "largest rise", "definition": "Each method's own largest rise from one state to a later one, between the reactants and the products, among the states that it calculated. In r²SCAN+rVV10 it's from the adsorbed complex to the products apart.", "eV": {"r²SCAN+rVV10": 1.05, "HSE06-D3(BJ)": 0.91, "rev-vdW-DF2": 0.95, "RPBE": 1.06, "ωB97M-V": 1.02}, "agreement": "The slab's 4 methods with dispersion span 0.14 eV, or 13% of r²SCAN+rVV10's value.", "zero_point_term_to_add_eV": {"r²SCAN+rVV10": -0.12}}, {"quantity": "adsorption energy", "definition": "The energy of the adsorbed complex less that of the reactants apart. It's negative where the gas binds, before it reacts. Only places near the reacting sites were searched.", "eV": {"r²SCAN+rVV10": -0.98, "HSE06-D3(BJ)": -0.82, "rev-vdW-DF2": -0.66, "RPBE": 0.49, "ωB97M-V": -0.93}, "agreement": "The slab's 4 methods with dispersion agree on the sign, and span 0.32 eV, or 33% of r²SCAN+rVV10's value. RPBE, without dispersion, has the opposite sign to r²SCAN+rVV10.", "zero_point_term_to_add_eV": {"r²SCAN+rVV10": 0.03}}, {"quantity": "reaction energy", "definition": "The energy of the products apart less that of the reactants apart. It's negative where the step releases energy. The surface after was relaxed from this path's end, and may not be in its lowest form.", "eV": {"r²SCAN+rVV10": 0.07, "HSE06-D3(BJ)": 0.09, "rev-vdW-DF2": 0.29, "RPBE": 1.06, "ωB97M-V": 0.09}, "agreement": "The slab's 4 methods with dispersion agree on the sign, and span 0.22 eV. RPBE, without dispersion, has the same sign as r²SCAN+rVV10.", "zero_point_term_to_add_eV": {"r²SCAN+rVV10": -0.09}}], "notes": ["DFT also converged a saddle of a proposed path, at -0.66 eV from the reactants apart, which isn't on the path that is given."], "states": {"about": "All of these are r²SCAN+rVV10's, unless a key names another method. An atom's number is its place in the cell, and a bonded neighbour is any atom within about 1.3 times the sum of the covalent radii, which at a saddle can be a mere contact. Energies count from the surface before the step, with any arriving gas far away. Stiff vibrations are the harmonic ones above 1300 cm⁻¹, of the atoms around the reacting bonds alone. A slab's gap and edges are those of the whole thin slab at its k-points, surface states and underside included, so they aren't the material's own. Where a molecule has no bound empty level, its LUMO is a state of its box. The dipole is the whole cell's, and is positive where its positive end is on top.", "in_order": [{"state": "the surface before the step", "is": "a minimum", "lengths_Å": {"F89–Ca22": 2.35, "F89–Ca23": 2.35, "F89–Ca24": 2.35}, "bonded_neighbours_Å": {"Ca16": "F64 2.33, F84 2.35, F65 2.35, F67 2.35, F96 2.35, F87 2.35, F86 2.35", "Ca22": "F66 2.33, F67 2.35, F63 2.35, F74 2.35, F91 2.35, F86 2.35, F89 2.35", "Ca23": "F50 2.33, F49 2.35, F74 2.35, F79 2.35, F92 2.35, F89 2.35, F90 2.35", "Ca24": "F38 2.33, F49 2.35, F67 2.35, F45 2.35, F89 2.35, F87 2.35, F85 2.35", "F89": "Ca23 2.35, Ca24 2.35, Ca22 2.35"}, "bader_charges_e": {"Ca16": 1.7, "Ca22": 1.7, "Ca23": 1.7, "Ca24": 1.7, "F89": -0.85}, "gap_eV": {"r²SCAN+rVV10": 7.54, "HSE06-D3(BJ)": 8.63}, "band_edges_from_the_vacuum_eV": {"r²SCAN+rVV10": {"highest_filled": -8.5, "lowest_empty": -0.96}, "HSE06-D3(BJ)": {"highest_filled": -9.57, "lowest_empty": -0.93}}, "dipole_e_Å": 0.02}, {"state": "the arriving gas", "is": "a molecule of C₅H₂O₂F₆", "lengths_Å": {"H109–O122": 1.01}, "stiff_vibrations_per_cm": [1330, 1401, 1477, 1655, 1692, 2896, 3244], "bonded_neighbours_Å": {"H109": "O122 1.01", "O110": "C111 1.23", "O122": "H109 1.01, C117 1.31"}, "bader_charges_e": {"H109": 0.65, "O110": -1.15, "O122": -1.16}, "homo_lumo_gap_eV": {"r²SCAN+rVV10": 3.76, "HSE06-D3(BJ)": 4.67}}, {"state": "the adsorbed complex", "is": "a minimum off the path, the lowest that was found with the gas whole, which may lie at another site", "energy_eV": -0.98, "lengths_Å": {"H109–O122": 1.0, "O110–Ca16": 2.6, "O122–Ca31": 2.77}, "stiff_vibrations_per_cm": [1380, 1465, 1613, 1689, 3112, 3222], "bonded_neighbours_Å": {"Ca16": "F87 2.34, F84 2.35, F67 2.35, F65 2.37, F64 2.37, F86 2.39, F96 2.43, O110 2.60", "Ca31": "F94 2.33, F68 2.33, F83 2.33, F63 2.35, F65 2.36, F86 2.38, F93 2.40, O122 2.77", "H109": "O122 1.00", "O110": "C111 1.23, Ca16 2.60", "O122": "H109 1.00, C117 1.31, Ca31 2.77"}, "bader_charges_e": {"Ca16": 1.7, "Ca31": 1.7, "H109": 0.67, "O110": -1.2, "O122": -1.2, "sum over the atoms from the gas": -0.05}, "gap_eV": {"r²SCAN+rVV10": 3.78, "HSE06-D3(BJ)": 4.71}, "dipole_e_Å": 0.07, "other_bonds_since_the_reactants": "Ca31–O122 formed"}, {"state": "the path's start", "is": "a minimum", "energy_eV": -0.56, "lengths_Å": {"O110–Ca16": 2.48, "H109–F89": 1.25, "H109–O122": 1.09, "F89–Ca22": 3.27, "F89–Ca23": 2.33, "F89–Ca24": 2.45}, "other_bonds_since_the_reactants": "Ca22–O122 and Ca31–F113 formed"}, {"state": "the path's end", "is": "no minimum, but the point to which the atoms were dragged", "energy_eV": -0.5, "lengths_Å": {"O110–Ca16": 2.41, "H109–F89": 1.06, "H109–O122": 1.3, "F89–Ca22": 3.47, "F89–Ca23": 2.39, "F89–Ca24": 2.55}, "other_bonds_since_the_reactants": "Ca22–O122 and Ca31–F113 formed"}, {"state": "the surface after the step", "is": "a minimum", "lengths_Å": {"O110–Ca16": 3.48}, "stiff_vibrations_per_cm": [1331, 1540, 1550, 1684, 3250], "bonded_neighbours_Å": {"Ca16": "8 F at 2.32 to 2.74", "Ca22": "F86 2.29, F63 2.29, F91 2.32, F74 2.34, F67 2.35, F66 2.35, O110 2.37", "Ca23": "F79 2.28, F92 2.29, F90 2.32, F74 2.33, F50 2.34, F49 2.35, O122 2.36", "Ca24": "F87 2.29, F85 2.29, F45 2.32, F38 2.33, F67 2.34, F49 2.34, O122 2.90, O110 2.92", "O110": "C111 1.25, Ca22 2.37, Ca24 2.92", "O122": "C117 1.25, Ca23 2.36, Ca24 2.90"}, "bader_charges_e": {"Ca16": 1.71, "Ca22": 1.69, "Ca23": 1.69, "Ca24": 1.69, "O110": -1.25, "O122": -1.25}, "gap_eV": {"r²SCAN+rVV10": 3.44, "HSE06-D3(BJ)": 4.36}, "band_edges_from_the_vacuum_eV": {"r²SCAN+rVV10": {"highest_filled": -6.89, "lowest_empty": -3.45}, "HSE06-D3(BJ)": {"highest_filled": -7.42, "lowest_empty": -3.06}}, "dipole_e_Å": -0.13, "other_bonds_since_the_reactants": "Ca16–F115, Ca22–O110, Ca23–O122, Ca24–O110, Ca24–O122 and Ca30–F121 formed"}, {"state": "the leaving gas", "is": "a molecule of HF", "lengths_Å": {"H109–F89": 0.92}, "stiff_vibrations_per_cm": [4093], "bonded_neighbours_Å": {"F89": "H109 0.92", "H109": "F89 0.92"}, "bader_charges_e": {"F89": -0.72, "H109": 0.72}, "homo_lumo_gap_eV": {"r²SCAN+rVV10": 9.74, "HSE06-D3(BJ)": 10.74}}]}, "structures": {"about": "Positions in Å of the reacting groups and the atoms that hold them, with the vacuum along +z. The minima and saddles are r²SCAN+rVV10's. The slab is periodic in its plane, so two bonded atoms may be printed a cell apart.", "the path's start": "Ca16 9.96 9.56 13.19; Ca22 9.76 5.75 13.00; Ca23 13.35 3.78 13.05; Ca24 13.36 7.70 13.04; Ca30 16.58 5.74 13.03; Ca31 6.54 7.67 13.03; F38 13.28 7.68 10.72; F45 14.42 9.60 12.23; F49 14.38 5.74 12.22; F50 13.27 3.81 10.72; F63 7.64 5.71 12.20; F64 9.98 9.52 10.80; F65 7.72 9.59 12.27; F66 9.90 5.75 10.70; F67 11.14 7.49 12.38; F74 11.11 3.98 12.37; F79 14.39 1.91 12.24; F84 11.07 11.47 12.28; F85 15.52 7.68 13.84; F86 8.69 7.60 13.70; F87 12.24 9.57 13.79; F89 12.77 5.67 14.27; F90 12.17 1.92 13.83; F91 8.79 3.84 13.84; F92 15.52 3.81 13.83; F96 8.84 11.53 13.82; H109 11.80 6.07 14.94; O110 9.67 9.15 15.62; C111 8.97 8.43 16.30; C112 7.51 8.87 16.58; F113 6.66 8.04 15.92; F114 7.20 8.80 17.88; F115 7.28 10.11 16.15; C116 9.32 7.15 16.88; C117 10.29 6.37 16.34; C118 10.72 5.08 17.02; F119 9.93 4.73 18.04; F120 10.72 4.06 16.14; F121 11.97 5.21 17.48; O122 10.89 6.62 15.22; H123 8.75 6.79 17.72", "the surface after the step": "Ca16 9.95 9.54 13.09; Ca22 9.79 5.81 13.08; Ca23 13.40 3.71 13.06; Ca24 13.30 7.71 13.04; Ca30 16.55 5.72 13.09; Ca31 6.55 7.67 13.02; F38 13.28 7.68 10.71; F45 14.39 9.60 12.24; F49 14.28 5.74 12.26; F50 13.28 3.79 10.72; F63 7.66 5.74 12.24; F64 9.96 9.54 10.74; F65 7.71 9.59 12.23; F66 9.91 5.74 10.73; F67 11.10 7.58 12.26; F74 11.18 4.04 12.43; F79 14.40 1.84 12.23; F84 11.08 11.45 12.25; F85 15.46 7.70 13.82; F86 8.70 7.70 13.75; F87 12.21 9.58 13.82; F90 12.18 1.89 13.82; F91 8.82 3.84 13.83; F92 15.58 3.72 13.75; F96 8.86 11.45 13.84; O110 11.16 6.74 14.77; C111 11.60 7.19 15.85; C112 10.63 8.13 16.60; F113 9.54 7.45 16.97; F114 11.16 8.69 17.68; F115 10.21 9.14 15.79; C116 12.84 6.91 16.43; C117 13.66 5.94 15.83; C118 14.93 5.49 16.57; F119 15.14 6.13 17.73; F120 14.87 4.18 16.84; F121 16.03 5.69 15.80; O122 13.45 5.37 14.74; H123 13.12 7.36 17.36"}, "notes_on_the_results": {"doubts": ["Another proposed path, which might be lower, came to nothing in DFT. The path has a hump, at which no saddle was found.", "The path was followed only to where the leaving halogen is still bonded to the surface, so a saddle may follow, and the rise may be larger."]}, "run_times": ["search for a molecule's low forms with the learned potential OrbMol-v2, 2 runs (2 to 15 atoms): 16 to 82 s each on 8 vCPUs (AMD EPYC).", "search for the step's paths with the learned potential PET-MAD and D3(BJ) (123 atoms): 10,485 s on 16 vCPUs (AMD EPYC).", "r²SCAN+rVV10 relaxation, with the learned potential PET-MAD choosing the steps, 11 runs (108 to 123 atoms): 29 to 459 s each on 16 vCPUs (AMD EPYC, AMD EPYC 9755, Intel Xeon, Intel Xeon 6975P-C).", "r²SCAN+rVV10 single point, with a search for lower electronic states, 13 runs (108 to 123 atoms): 55 to 404 s each on 16 vCPUs (AMD EPYC, AMD EPYC 9755, Intel Xeon, Intel Xeon 6975P-C).", "r²SCAN+rVV10 relaxation of a molecule in the DFT code, with the learned potential PET-MAD choosing the steps, 3 runs (2 to 15 atoms): 15 to 44 s each on 8 vCPUs (AMD EPYC, AMD EPYC 9755).", "r²SCAN+rVV10 single point of a molecule in the DFT code, with a search for lower electronic states, 4 runs (2 to 15 atoms): 13 to 38 s each on 8 vCPUs (AMD EPYC).", "r²SCAN+rVV10 search for saddles and their ends in the DFT code, with the learned potential PET-MAD choosing the steps (123 atoms): 4,948 s on 16 vCPUs (AMD EPYC).", "rev-vdW-DF2 single point of a molecule in the DFT code, with a search for lower electronic states, 3 runs (2 to 15 atoms): 14 to 22 s each on 8 vCPUs (AMD EPYC).", "RPBE single point of a molecule in the DFT code, with a search for lower electronic states, 3 runs (2 to 15 atoms): 8 to 12 s each on 8 vCPUs (AMD EPYC).", "HSE06-D3(BJ) single point of a molecule in the DFT code, with a search for lower electronic states, 2 runs (15 atoms): 17 to 19 s each on one H200.", "ωB97M-V single point of a molecule in the DFT code, with a search for lower electronic states, 2 runs (15 atoms): 18 to 22 s each on one H200.", "HSE06-D3(BJ) single point of a molecule in the DFT code, with a search for lower electronic states, 2 runs (2 atoms): 13 to 19 s each on 8 vCPUs (AMD EPYC).", "ωB97M-V single point of a molecule in the DFT code, with a search for lower electronic states, 2 runs (2 atoms): 36 to 66 s each on 8 vCPUs (AMD EPYC).", "rev-vdW-DF2 single point, with a search for lower electronic states, 3 runs (108 to 121 atoms): 33 to 58 s each on 16 vCPUs (AMD EPYC).", "RPBE single point, with a search for lower electronic states, 3 runs (108 to 121 atoms): 27 to 83 s each on 16 vCPUs (AMD EPYC, AMD EPYC 9755).", "HSE06-D3(BJ) single point, with a search for lower electronic states (108 atoms): 25 s on one H200.", "ωB97M-V single point, with a search for lower electronic states, 2 runs (108 atoms): 35 to 44 s each on one H200.", "rev-vdW-DF2 single points on 2 structures in the DFT code, with a search for lower electronic states (123 atoms): 208 s on 16 vCPUs (AMD EPYC 9755).", "RPBE single points on 2 structures in the DFT code, with a search for lower electronic states (123 atoms): 78 s on 16 vCPUs (AMD EPYC).", "HSE06-D3(BJ) single points on 2 structures in the DFT code, with a search for lower electronic states (123 atoms): 31 s on one H100.", "ωB97M-V single points on 2 structures in the DFT code, with a search for lower electronic states (123 atoms): 80 s on one H100.", "r²SCAN+rVV10 force constants by finite differences in the DFT code, 3 runs (108 to 123 atoms): 282 to 1,122 s each on 16 vCPUs (AMD EPYC).", "r²SCAN+rVV10 force constants by finite differences in the DFT code, 2 runs (2 to 15 atoms): 41 to 638 s each on 8 vCPUs (AMD EPYC).", "search for bound states with the learned potential PET-MAD and D3(BJ) (123 atoms): 265 s on 16 vCPUs (Intel Xeon).", "HSE06-D3(BJ) single point, with a search for lower electronic states (108 atoms): 13 s on one H100.", "search for low forms with the learned potential PET-MAD and D3(BJ) (121 atoms): 4,138 s on 16 vCPUs (AMD EPYC).", "HSE06-D3(BJ) single point, with a search for lower electronic states (121 atoms): 628 s on 16 vCPUs (Intel Xeon).", "ωB97M-V single point, with a search for lower electronic states (121 atoms): 2,178 s on 16 vCPUs (Intel Xeon).", "r²SCAN+rVV10 relaxation of a molecule in the DFT code, with the learned potential OrbMol-v2 choosing the steps, 2 runs (2 to 15 atoms): 12 to 27 s each on 16 vCPUs (AMD EPYC).", "r²SCAN+rVV10 single point of a molecule in the DFT code, with a search for lower electronic states (15 atoms): 29 s on 16 vCPUs (AMD EPYC).", "rev-vdW-DF2 single point of a molecule in the DFT code, with a search for lower electronic states (15 atoms): 20 s on 16 vCPUs (AMD EPYC).", "RPBE single point of a molecule in the DFT code, with a search for lower electronic states (15 atoms): 13 s on 16 vCPUs (AMD EPYC)."]}